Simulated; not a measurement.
{"formula": "C11H14O4", "space_group": "P2_1", "property": "effective masses", "method": {"name": "r²SCAN+rVV10 without spin–orbit coupling or phonons, as the bare bands' conductivity masses, averaged over each edge's carriers at 300 K", "program": "The DFT code and BoltzTraP2 26.3.1"}, "notes": ["A carrier's mass is the harmonic mean over directions.", "The distance to the next band is the least at one k-point, among the states within 0.1 eV of the edge.", "Values are capped at 50 mₑ. A heavier mass is only rough, and the interpolation's noise can make it far too light.", "Coordinates of k are in the reciprocal axes of the conventional cell.", "The remaining notes are on the crystal's structure and ground state.", "In a crystal of molecules, the gap in r²SCAN+rVV10 was typically 35 to 45% narrower than by G₀W₀ in our tests."], "structure": {"cell": {"a": 6.65, "b": 6.616, "c": 10.851, "beta": 99.56}, "sites": [["C", "2a", 0.0271, 0, 0.1777], ["C", "2a", 0.101, 0.1534, 0.0919], ["C", "2a", 0.1076, 0.5698, 0.3565], ["C", "2a", 0.1134, 0.6876, 0.4633], ["C", "2a", 0.2636, 0.4536, 0.1719], ["C", "2a", 0.2673, 0.5777, 0.2882], ["C", "2a", 0.2793, 0.813, 0.5031], ["C", "2a", 0.3268, 0.1352, 0.0827], ["C", "2a", 0.4225, 0.2841, 0.184], ["C", "2a", 0.4327, 0.7056, 0.3277], ["C", "2a", 0.4394, 0.8214, 0.4351], ["H", "2a", -0.022, 0.4737, 0.3237], ["H", "2a", -0.0126, 0.6813, 0.5153], ["H", "2a", 0.0107, 0.1377, -0.0012], ["H", "2a", 0.0645, 0.8484, 0.1488], ["H", "2a", 0.1027, 0.0221, 0.2743], ["H", "2a", 0.254, 0.4083, 0.8803], ["H", "2a", 0.2855, 0.9037, 0.5868], ["H", "2a", 0.2939, 0.5536, 0.0955], ["H", "2a", 0.2921, 0.746, 0.8297], ["H", "2a", 0.3626, 0.0772, 0.9113], ["H", "2a", 0.3838, -0.019, 0.1005], ["H", "2a", 0.4298, 0.2095, 0.2752], ["H", "2a", 0.4309, 0.4189, 0.5345], ["H", "2a", 0.4426, 0.2148, 0.7251], ["O", "2a", 0.072, 0.3555, 0.1365], ["O", "2a", 0.1875, 0.5152, 0.825], ["O", "2a", 0.3658, 0.1997, 0.9637], ["O", "2a", 0.3855, 0.8624, 0.8289]], "relaxed_in": "r²SCAN+rVV10", "starting_structure": "a measured one from the Crystallography Open Database"}, "values": {"electron_mass_mₑ": 7.8, "electron_masses_by_direction_mₑ": {"along a": 3.7, "along b": 9.7, "normal to the ab plane": "over 50"}, "electron_density_of_states_mass_mₑ": 7.6, "effective_density_of_conduction_states_at_300_K_per_cm3": 5.2e+20, "conduction_bottom_at": "zone-boundary point k = (0.5, 0, 0)", "distance_to_the_next_conduction_band_eV": 0.0, "hole_mass_mₑ": 5.7, "hole_masses_by_direction_mₑ": {"along b": 4.3, "at 4° from c": 4.8, "at 4° from the normal to the bc plane": 12}, "hole_density_of_states_mass_mₑ": 5.3, "effective_density_of_valence_states_at_300_K_per_cm3": 3.1e+20, "valence_top_at": "zone-boundary point k = (0, 0, 0.5)", "distance_to_the_next_valence_band_eV": 0.01}, "ground_state": {"method": "r²SCAN+rVV10", "program": "dft", "energy_above_hull_meV_per_atom": 192, "magnetic_order": "none"}, "notes_on_the_results": {"notes": ["Electrons, whose edge lies at the zone-boundary point k = (0.5, 0, 0): 3.68 mₑ along a, 9.74 along b and 80 normal to the ab plane, with a harmonic mean of 7.75. Their density-of-states mass, with all bands and valleys, is 7.59 mₑ. At the edge's own wavevector, the next band lies 0.36 eV higher. Among the states within 0.1 eV of the edge, that vertical distance falls to zero.", "The remaining notes are on the crystal's structure and ground state.", "Its volume ends 5% smaller than in the measured structure from which it began. The calculation leaves out thermal and zero-point expansion."], "on_the_method": {"known_error": "We have no test on crystals of molecules or on bands as narrow as its electrons' and holes', whose masses depend strongly on the functional, and whose real carriers often hop as small polarons."}}, "run_times": {"this_property": ["r²SCAN+rVV10 single point with band energies, 6 runs (58 atoms, 24 k-points): from 13 s (bands at 13 k-points) to 85 s (bands at 276 k-points) on 16 vCPUs, summing to 5.0 min.", "BoltzTraP2, band interpolation and Boltzmann transport (58 atoms, 8 bands, 542 irreducible k-points): 14 s on 4 vCPUs (Intel Xeon).", "Together these used 81 vCPU-minutes."]}}